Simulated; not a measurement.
{"formula": "BaY0.5La1.5PdO5", "space_group": "P4/mbm", "property": "random alloy", "of": {"alloy": "Ba(Y1-xLax)2PdO5", "x": 0.75}, "method": {"name": "r²SCAN on a special quasirandom cell of 108 atoms, at 0 K and without the entropy of mixing; the gap is HSE06's without spin–orbit coupling, self-consistent on one k-point, plus what a dense mesh adds in the end members, and with degenerate band edges averaged", "program": "The DFT code, and icet 4.0 for the arrangement", "known_error": "In our tests on nine compounds of Pd, Pt or Ir without moments, none an oxide, fluoride or chloride, HSE06 missed the measured gap by 0.3 eV on average, either way; in 15 alloys, mostly of tetrahedral semiconductors, its bowing was 0.2 eV off on average."}, "notes": ["A point with no name holds a band edge of an end member, and in the alloy may lie on a valley's slope.", "The gap with spin–orbit coupling is HSE06's, less the 0.02 eV that the coupling takes from the end members' gaps in r²SCAN, in proportion.", "In our tests two codes' mixing energies differed by up to 1.3 meV per atom, which here would be 0.03 eV in the interaction parameter.", "The distances are means over each shared site's 8 nearest atoms.", "Coordinates of k are in the reciprocal axes of the conventional cell."], "structure": {"cell": {"a": 6.803, "c": 5.917}, "sites": [["Ba", "2a", 0, 0, 0], [{"Y": 0.25, "La": 0.75}, "4h", 0.1744, 0.6744, 0.5], ["Pd", "2d", 0, 0.5, 0], ["O", "2b", 0, 0, 0.5], ["O", "8k", 0.3585, 0.8585, 0.2483]], "relaxed_in": "r²SCAN", "starting_structure": "one between the relaxed BaY2PdO5 and BaLa2PdO5, both begun in the structure of BaY2PdO5, which is a measured one from the Crystallography Open Database"}, "values": {"band_gap_eV": 4.17, "band_gap_with_spin_orbit_eV": 4.15, "gap_type": "indirect", "valence_top_at": "Z", "conduction_bottom_at": "R", "least_direct_gap_eV": 4.34, "gaps_to_the_conduction_edge_at_other_points_eV": {"near k = (0.18, 0.18, 0.42)": 4.23, "near k = (0.32, 0.25, 0.5)": 4.26, "A": 4.3, "Γ": 4.38, "M": 4.42}, "bowing_at_this_x_eV": 0.22, "end_members_gaps_in_this_structure_eV": {"BaY2PdO5": 3.91, "BaLa2PdO5": 4.28}, "mixing_energy_meV_per_atom": 8.6, "interaction_parameter_eV_per_shared_site": 0.207, "formation_energy_eV_per_atom": -2.903, "density_g_per_cm3": 6.99, "volume_Å3_per_atom": 15.21, "volume_above_vegards_law_percent": 0.2, "mean_nearest_neighbour_distances_Å": {"Y–O": 2.45, "La–O": 2.54}}, "ground_state": {"method": "r²SCAN", "program": "dft", "energy_above_hull_meV_per_atom": 9}, "notes_on_the_results": {"notes": ["The structure is the supercell's average, in BaY2PdO5's symmetry, and the atoms lie up to 0.18 Å from its sites. A learned potential took the relaxation's first steps, and DFT finished it.", "The formation energy is relative to bcc Ba, double hcp La, hcp Y (ferromagnetic in r²SCAN, unlike the real metal; the moments lower that metal by about 40 meV per Y atom), fcc Pd (ferromagnetic in r²SCAN, unlike the real metal; the moments lower that metal by about 10 meV per Pd atom) and O₂ molecules."]}, "run_times": {"this_property": ["r²SCAN single point, 2 runs (18 atoms): 14 s (36 k-points, spin-polarised) and 17 s (144 k-points) on 4 vCPUs (AMD EPYC).", "r²SCAN relaxation (18 atoms, 36 k-points, 5 steps): 13 s on 4 vCPUs (AMD EPYC).", "r²SCAN single point with band energies, 3 runs (18 atoms, 36 k-points): from 12 s (bands at 21 k-points) to 16 s (bands at 47 k-points) on 4 vCPUs (AMD EPYC), summing to 42 s.", "The learned potential PET-MAD, first guess at the structure, which DFT may not use (18 atoms): 14 s on 4 vCPUs (AMD EPYC).", "r²SCAN single point, 4 runs (18 atoms): from 16 s (36 k-points, spin-polarised) to 17 s (48 k-points) on 4 vCPUs (AMD EPYC), summing to 66 s.", "r²SCAN relaxation (18 atoms, 36 k-points, 5 steps): 13 s on 4 vCPUs (AMD EPYC).", "r²SCAN relaxation (108 atoms, 2×2×2 k-mesh, 6 steps): 1.7 min on 16 vCPUs (AMD EPYC).", "r²SCAN single point with band energies, 3 runs: from 10 s (18 atoms, 36 k-points, bands at 44 k-points) to 50 s (108 atoms, 1 k-point, bands at 13 k-points) on 16 vCPUs (AMD EPYC), summing to 70 s.", "r²SCAN single point with band energies, 3 runs (18 atoms): from 8 s (6 k-points, bands at 7 k-points) to 14 s (36 k-points, bands at 10 k-points) on 4 vCPUs (AMD EPYC), summing to 30 s.", "The learned potential PET-MAD, relaxations of the shaken end members, with the choice of their supercell (108 atoms): 57 s on 4 vCPUs (AMD EPYC).", "HSE06 single point with band energies, 4 runs (18 atoms, bands at 7 k-points): from 21 s (36 k-points) to 44 s (6 k-points) on 16 vCPUs (AMD EPYC), summing to 1.9 min.", "icet and the learned potential PET-MAD, search for a special quasirandom structure, and its relaxation to start DFT from (108 atoms): 90 s on 4 vCPUs (AMD EPYC).", "r²SCAN+SOC single point with band energies (18 atoms, 6 k-points, bands at 7 k-points): 23 s on 4 vCPUs (AMD EPYC).", "r²SCAN+SOC single point with band energies (18 atoms, 6 k-points, bands at 7 k-points): 9 s on 16 vCPUs (AMD EPYC).", "HSE06 single point with unfolded bands (108 atoms, 1 k-point, bands at 7 k-points): 92 min on 16 vCPUs (AMD EPYC).", "Together these used 26 vCPU-hours.", "Its runs, timed or not, include those on its pure end members."]}}